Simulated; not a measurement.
{"property": "adsorption energy", "adsorbate": "CHF3", "adsorbate_name": "trifluoromethane", "adsorbate_formula": "CHF3", "surface": "bare Cu₂O(111)", "series": ["Adsorption of the fluoromethanes on bare Cu₂O(111), changing the number of F", "Adsorption of compounds of C on bare Cu₂O(111), changing the ligands", "Adsorption of CHF3 on bare oxides, changing the oxide"], "definition": "The energy of the slab with one adsorbate, less those of the relaxed clean slab and the free adsorbate, so that a negative one means binding. It has no zero-point, thermal or spin–orbit term.", "method": "Plane-wave PAW DFT, with a dipole correction and Gaussian smearing of 0.01 eV, extrapolated to none. r²SCAN+rVV10 relaxed the slabs at a cutoff of 570 eV with the Γ point. rev-vdW-DF2, RPBE-D3, HSE06-D3 and ωB97M-V are self-consistent single points on those structures, at 510 eV (570 for ωB97M-V). D3 is the dftd3 library's, with zero damping for RPBE and Becke–Johnson damping for HSE06. The free adsorbate is in a box, at Γ. The DFT code's cutoffs are the middle of a smooth edge, and its single points have its search for lower electronic states. The slab's runs have no spin, and that with the adsorbate was tested for a magnetic state.", "slab": "The slab was cut from the bulk crystal, with 4 trilayers, of which the lowest 2 are held. Its back is bare and relaxed. Its cell has 32 O and 64 Cu, and one adsorbate on one side, which is 0.81 per nm².", "search": "The learned potential PET-MAD with D3 and another learned potential proposed poses from 208 starts and 48 further moves. DFT took a few steps in 10 trials, and went on to relax 4. The search was for the whole molecule, and didn't look for its reactions, whose products may lie much lower. Starts were put in contact, so a barrier may lie between the gas and a structure here.", "known_errors": "Against 25 measured energies of small molecules on bare MgO, TiO₂ and ZnO, r²SCAN+rVV10 passed our check. It missed them by 0.12 eV on average (20% of their mean), always binding too strongly, and changes between like cases by 0.08 eV (23%). The other methods' errors in the energies were 9% in rev-vdW-DF2, 17% in RPBE-D3, 24% in HSE06-D3 and 19% in ωB97M-V. None of those adsorbates had F, so this case counts as unchecked. In 76 adsorptions of molecules on silicon and, less often, its oxide and nitride, mostly weak ones, the mean differences from our values corrected to CCSD(T) were 8% (0.05 eV) for r²SCAN+rVV10, 10% for rev-vdW-DF2, 12% for ωB97M-V, 15% for RPBE-D3 and 17% for HSE06-D3. In 70 random cases, two searches that were at least as thorough as this one differed by over 0.05 eV in five (by up to 1.2 eV, or about 50%), and in a sixth only one of them found a minimum with the molecule whole. So a lower structure is missed in a few per cent or more. In 25 cases, 1.3 to 2 times the area moved the energy by 0.02 eV on average (1%), and 0.19 at most. In 27 cases on nine crystalline faces, a slab half as thick again moved it by 0.01 eV on average (1%) and 0.08 at most, but on rutile TiO₂(110) the thickness moved it by up to 0.3 eV (12%).", "notes": ["This is the stoichiometric face, whose singly bonded Cu have sunk sideways, 1.6 Å from their sites, and move easily. A face without them may be more stable, and wasn't tried.", "The energies here count from a higher, metastable form."], "adsorption_energy_eV": {"r²SCAN+rVV10": -0.38, "rev-vdW-DF2": -0.24, "RPBE-D3": -0.27, "HSE06-D3": -0.32, "ωB97M-V": -0.39}, "agreement": "The 5 functionals agree on the sign. They span 0.15 eV, or 39% of r²SCAN+rVV10's value.", "in_r²SCAN+rVV10": {"geometry": {"about": "A bond here is a distance within 0.4 Å of the sum of two covalent radii, or 0.3 Å with H.", "binding": "No atom of it is within bonding distance of the surface, and it has no ordinary hydrogen bond.", "pair_that_comes_nearest_to_a_bond_ang": {"adsorbate F to surface Cu": 2.67}, "height_of_its_lowest_F_over_the_outermost_O_ang": 1.27, "its_most_changed_bonds_free_and_adsorbed_ang": {"C–F": [[1.338, 1.359], [1.339, 1.33], [1.338, 1.342]], "C–H": [[1.091, 1.091]]}, "largest_move_in_the_slab_but_for_H_ang": {"Cu": 0.07}, "shortest_distance_to_its_periodic_images_ang": 10.12}, "parts_of_the_energy_eV": {"straining_the_slab": 0.01, "straining_the_adsorbate": 0.01, "joining_the_two_in_those_shapes": -0.4}, "rVV10's_term_within_the_whole_eV": -0.18, "bader_charges_e": {"net_on_the_adsorbate's_atoms": -0.04}, "dipole_of_the_free_adsorbate_debye": 1.56, "shift_of_the_vacuum_level_on_adsorption_eV": -0.04, "vibrations": {"about": "Harmonic and unscaled. The slab is fixed. Modes against the surface are rough, and those under 100 cm⁻¹ aren't listed.", "free_per_cm": [3102, 1376, 1375, 1133, 1128, 1125, 696, 503, 503], "adsorbed_per_cm": [3110, 1382, 1374, 1147, 1111, 1043, 687, 502, 495], "change_of_zero_point_energy_on_adsorption_eV": 0.01}, "other_relaxed_structures": [{"binding": "1 of its F is bonded to 1 Cu of the surface.", "closest_bonds": ["adsorbate F (which had bonds to 1 C) to surface Cu (which had bonds to 1 O), 2.24 Å"], "energy_from_the_same_zero_eV": -0.35}], "structure": {"about": "In Å, from the slab's nearest atom, with z along the outward normal.", "cell_ang": [[11.965, 0.0, 0.0], [-5.982, 10.362, 0.0], [0.0, 0.0, 26.0]], "adsorbate": ["C -1.65 1.78 2.09", "H -1.14 0.85 1.85", "F -2.71 1.96 1.26", "F -0.82 2.82 1.91", "F -2.10 1.81 3.34"], "nearest_atoms_of_the_slab": ["O 0.00 0.00 0.00", "Cu -3.17 1.00 -1.18", "Cu -1.46 -0.79 -0.70", "Cu 0.31 1.63 -0.74", "Cu -1.20 4.44 -0.70", "O 0.30 3.44 -1.10", "Cu -4.18 4.31 -0.63", "O -2.72 5.15 -0.03", "Cu -5.74 1.56 -0.69", "O -2.83 2.38 -2.45", "Cu -4.49 -0.91 -0.63"]}}, "orbital_levels_from_the_vacuum_eV": {"about": "A thin slab's edges differ from a thick crystal's, and may be those of either face. An empty level within 1.2 eV of the vacuum is left out.", "r²SCAN+rVV10": {"clean_slab_over_the_whole_zone": {"highest_filled": -5.16, "lowest_empty": -4.29}, "free_adsorbate": {"highest_filled": -9.95}, "with_the_adsorbate_on_the_mesh": {"highest_filled": -5.14, "lowest_empty": -4.25, "shares_of_those_on_the_adsorbate": [0.0, 0.0]}}, "HSE06": {"clean_slab_over_the_whole_zone": {"highest_filled": -5.8, "lowest_empty": -3.76}, "free_adsorbate": {"highest_filled": -11.04}, "with_the_adsorbate_on_the_mesh": {"highest_filled": -5.8, "lowest_empty": -3.75, "shares_of_those_on_the_adsorbate": [0.0, 0.0]}}}, "runs_below": "They are those on the slab with its adsorbate, and any that ran out of memory. The references' had like inputs, and are left out with their warnings. The first steps were stopped after six on purpose, which the DFT code can call a failure.", "run_times": ["relaxations with a learned potential, and not DFT (101 atoms): 16 s on one shared H100.", "search for poses with the learned potential PET-MAD-S 1.6.0 and D3 (101 atoms): 1,520 s on 16 vCPUs (AMD EPYC).", "r²SCAN+rVV10 first steps from several poses in the DFT code, 3 runs (101 atoms): 244 to 879 s each on 8 vCPUs (Intel Xeon).", "r²SCAN+rVV10 relaxation, 4 runs (101 atoms): 118 to 186 s each on 8 vCPUs (AMD EPYC, Intel Xeon).", "r²SCAN+rVV10 forces at displaced structures, for vibrations, in the DFT code (101 atoms): 1,503 s on 8 vCPUs (Intel Xeon).", "r²SCAN+rVV10 single point, 3 runs (101 atoms): 344 to 771 s each on 8 vCPUs (AMD EPYC, Intel Xeon).", "rev-vdW-DF2 and RPBE single points (101 atoms): 94 s on 8 vCPUs (Intel Xeon).", "HSE06 single point (101 atoms): 901 s on 8 vCPUs (AMD EPYC).", "ωB97M-V single point (101 atoms): 4,167 s on 8 vCPUs (Intel Xeon)."]}